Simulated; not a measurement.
{"formula": "MgMoRu2", "space_group": "P4/mmm", "property": "Mössbauer parameters", "of": {"nucleus": "99Ru"}, "method": {"name": "r²SCAN", "program": "dft", "known_error": "In our tests its isomer shifts missed 11 measured ones by 0.06 mm/s on average, of a range of 1.9."}, "notes": ["The parameters are for atoms at rest. Velocities are for the γ ray of 89.4 keV. The coupling is eQVzz, for the excited level's tabulated quadrupole moment Q of +231 mb (Stone, IAEA, INDC(NDS)-0833, 2021).", "The isomer shift is against Ru metal, from the density at the nucleus by a straight line that is fitted to the measured shifts of 11 sites. Four of those are complex ions, which we calculated in salts of our own choice. We haven't compared this nucleus's calculated couplings with measured ones."], "values": {"sites": {"Ru": {"isomer_shift_mm_per_s": -0.13, "quadrupole_coupling_mm_per_s": -0.11, "Vzz_1e21_V_per_m2": -1.44, "asymmetry": 0, "Vzz_axis": "along c"}}}, "structure": {"cell": {"a": 3.074, "c": 6.27}, "sites": [["Mg", "1a", 0, 0, 0], ["Mo", "1b", 0, 0, 0.5], ["Ru", "2h", 0.5, 0.5, 0.2644]], "relaxed_in": "r²SCAN", "starting_structure": "a calculated one from the Alexandria database"}, "ground_state": {"method": "r²SCAN", "program": "dft", "energy_above_hull_meV_per_atom": 32, "magnetic_order": "none"}, "notes_on_the_results": {"notes": ["By Löwdin's projections, Ru's d orbitals hold 7.52 electrons, and dxy + dx²−y² − (dxz + dyz)/2 − dz² is −0.07, with z along the axis of Vzz. These counts move charge from anions to cations, so they compare only between sites with like neighbours, and to about 0.03 electron. A positive imbalance makes Vzz more positive, but uneven p orbitals, which aren't counted, often outweigh it.", "The remaining notes are on the crystal's structure and ground state.", "The crystal lies 32 meV per atom above another structure of this formula, one built by analogy with a form of MgWRu₂, in space group Fm-3m."]}, "run_times": {"this_property": ["r²SCAN single point with electric field gradients (4 atoms, 16,848 k-points): 13 s on 16 vCPUs (AMD EPYC).", "r²SCAN single point with electric field gradients (4 atoms, 6,498 k-points): 14 s on 4 vCPUs (AMD EPYC).", "r²SCAN single point (4 atoms, 3,388 k-points): 15 s on 4 vCPUs (AMD EPYC).", "Together these used 5.4 vCPU-minutes."]}}